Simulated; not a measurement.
{"formula": "Fr2CeCl6", "space_group": "P-3m1", "property": "electric field gradients and quadrupole couplings", "method": {"name": "r²SCAN+U (U = 1 eV on Ce)", "program": "dft", "known_error": "In our tests on 74 crystals, none a known magnet or with a U, 83 quadrupole couplings lay typically 10% from the measured ones, but small ones can be far off, and in four salts with nearly degenerate d orbitals Fe's Mössbauer splittings were mostly 1.6 to 3 times too large."}, "notes": ["The gradients are for atoms at rest. Vzz is the tensor's principal value of largest size. A coupling is the size of eQVzz/h, for the isotope's tabulated quadrupole moment Q (Stone, IAEA, INDC(NDS)-0833, 2021).", "Spin–orbit coupling is left out, which can move the gradients at and beside Ce. In our tests it moved some heavy elements' by next to nothing, and Bi's in Bi₂Se₃ by over half.", "We haven't compared a gradient at Fr with measurement, so the known error doesn't cover it.", "The remaining notes are on the crystal's structure and ground state.", "Nearly all the compounds of Fr from which the hull is built are copies of like elements' compounds, so a missing competing phase is likelier than usual.", "In our tests on UO₂, CeO₂ and CeF₃, the gap in r²SCAN+U was about 1 to 3 eV too narrow (against the measured gaps in Chen and Kaltsoyannis, J. Phys. Chem. C 126, 11426, 2022; Lukens et al., Chemical Science, 2023; and Itoh et al., Journal of Luminescence, 2009)."], "values": {"sites": {"Fr": {"Vzz_1e21_V_per_m2": -0.6, "asymmetry": 0.0}, "Ce": {"Vzz_1e21_V_per_m2": 3.46, "asymmetry": 0.0}, "Cl": {"Vzz_1e21_V_per_m2": 3.95, "asymmetry": 0.31, "Vzz_axis": "towards a neighbouring Ce", "isotope": "35Cl", "quadrupole_coupling_size_MHz": 7.8, "highest_NQR_line_MHz": 3.96}}}, "structure": {"cell": {"a": 7.628, "c": 6.16}, "sites": [["Fr", "2d", "1/3", "2/3", 0.2682], ["Ce", "1a", 0, 0, 0], ["Cl", "6i", 0.1659, 0.8341, 0.7638]], "relaxed_in": "r²SCAN+U (U = 1 eV on Ce)", "starting_structure": "a guess, made by putting other elements into another crystal's structure, with its cell estimated from like compounds, by learned potentials and a fit to DFT's volumes"}, "ground_state": {"method": "r²SCAN+U", "program": "dft", "energy_above_hull_meV_per_atom": 0, "magnetic_order": "none"}, "notes_on_the_results": {"notes": ["By Löwdin's projections, Cl's p orbital along the axis of Vzz holds 1.75 electrons, and the two across it 1.87 each on average. These counts move charge from anions to cations, so they compare only between sites with like neighbours, and to about 0.03 electron. In our tests an imbalance of under 0.2 electron followed the gradient poorly."]}, "run_times": {"this_property": ["r²SCAN+U single point with electric field gradients (9 atoms, 150 k-points): 39 s on 4 vCPUs (Intel Xeon).", "r²SCAN+U single point (9 atoms, 150 k-points): 46 s on 4 vCPUs (Intel Xeon).", "Together these used 5.7 vCPU-minutes."]}}